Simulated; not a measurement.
{"formula": "LaTiO3", "space_group": "Pnma", "property": "a calculation that gave no result", "of": {"calculation": "spin-polarised G₀W₀", "settings": {"start": "r²SCAN"}}, "method": {"name": "spin-polarised G₀W₀, for the crystal as relaxed in r²SCAN+U (U = 1.4 eV on Ti)", "program": "VASP 6.6.1"}, "notes": ["The remaining notes are on the crystal's structure and ground state.", "r²SCAN+U can choose the wrong magnetic order, or give one to a crystal that really has none.", "A U can give moments to a compound with one d electron that really has none, as it does the metal SrVO₃, and VO₂, whose ions really pair."], "caution": "The crystal's structure or ground state is in some doubt; see the notes after the results.", "structure": {"cell": {"a": 5.637, "b": 7.963, "c": 5.621}, "sites": [["La", "4c", 0.0517, 0.25, 0.4922], ["Ti", "4a", 0, 0, 0], ["O", "4c", 0.4907, 0.25, 0.585], ["O", "8d", 0.1999, 0.5424, 0.7093]], "relaxed_in": "r²SCAN+U (U = 1.4 eV on Ti)", "starting_structure": "a measured one from the Crystallography Open Database"}, "ground_state": {"method": "r²SCAN+U", "program": "our DFT code", "energy_above_hull_meV_per_atom": 0, "magnetic_order": "antiferromagnetic"}, "notes_on_the_results": {"notes": ["In VASP the d electrons didn't stay in the orbitals that they fill in the ground state.", "The remaining notes are on the crystal's structure and ground state.", "The lowest calculated mixture of competing phases rests on the fitted energy of Ti, with which that metal's compounds are usually off by 0.1 eV for each of its atoms, and seldom by over 0.3. Alloys and other metal-rich compounds of Ti are left out in r²SCAN+U, and one of them might lower the mixture."]}, "run_times": {"this_calculation": ["VASP, G₀W₀@r²SCAN quasiparticle energies with ground states in r²SCAN+U and r²SCAN (20 atoms, 2 k-points, 656 bands, 100 eV screening cutoff, spin-polarised): 6.2 min on 16 vCPUs (AMD EPYC)."]}}